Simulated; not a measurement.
{"formula": "YScCu2Ge2", "space_group": "P-3m1", "property": "electric field gradients and quadrupole couplings", "method": {"name": "r²SCAN", "program": "dft", "known_error": "In our tests on 74 crystals, 83 quadrupole couplings of various elements lay typically 10% from the measured ones, and within 25% four times in five, though small ones can be far off."}, "notes": ["The gradients are for atoms at rest. Vzz is the tensor's principal value of largest size. A coupling is the size of eQVzz/h, for the isotope's tabulated quadrupole moment Q (Stone, IAEA, INDC(NDS)-0833, 2021)."], "caution": "Some of these results are doubtful; see the notes after them.", "structure": {"cell": {"a": 4.156, "c": 7.098}, "sites": [["Y", "1a", 0, 0, 0], ["Sc", "1b", 0, 0, 0.5], ["Cu", "2d", "1/3", "2/3", 0.2874], ["Ge", "2d", "1/3", "2/3", 0.7355]], "relaxed_in": "r²SCAN", "starting_structure": "a calculated one from the Alexandria database"}, "values": {"sites": {"Y": {"Vzz_1e21_V_per_m2": -1.5, "asymmetry": 0.0}, "Sc": {"Vzz_1e21_V_per_m2": -0.27, "asymmetry": 0.0, "isotope": "45Sc", "quadrupole_coupling_size_MHz": 1.45, "highest_NQR_line_MHz": 0.31}, "Cu": {"Vzz_1e21_V_per_m2": 4.86, "asymmetry": 0.0, "Vzz_axis": "along c", "isotope": "63Cu", "quadrupole_coupling_size_MHz": 25.9, "highest_NQR_line_MHz": 12.9}, "Ge": {"Vzz_1e21_V_per_m2": 2.56, "asymmetry": 0.0, "isotope": "73Ge", "quadrupole_coupling_size_MHz": 12.1, "highest_NQR_line_MHz": 2.02}}}, "ground_state": {"method": "r²SCAN", "program": "dft", "energy_above_hull_meV_per_atom": 20, "magnetic_order": "none"}, "notes_on_the_results": {"notes": ["By Löwdin's projections, Cu's d orbitals hold 9.70 electrons, and dxy + dx²−y² − (dxz + dyz)/2 − dz² is −0.07, with z along the axis of Vzz. These counts move charge from anions to cations, so they compare only between sites with like neighbours, and to about 0.03 electron. A positive imbalance makes Vzz more positive, but uneven p orbitals, which aren't counted, often outweigh it.", "At Y, Sc and Ge, a coarser mesh of k-points may change the gradient by up to a quarter, or by 0.04 × 10²¹ V/m² where it is small."]}, "run_times": {"this_property": ["r²SCAN single point with electric field gradients (6 atoms, 4,500 k-points): 18 s on 16 vCPUs (AMD EPYC).", "r²SCAN single point with electric field gradients (6 atoms, 2,025 k-points): 26 s on 4 vCPUs (AMD EPYC).", "r²SCAN single point (6 atoms, 972 k-points): 20 s on 4 vCPUs (AMD EPYC).", "Together these used 7.9 vCPU-minutes."]}}